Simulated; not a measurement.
{"formula": "K4Ac3PuO8", "space_group": "R-3m", "property": "magnetic ground state among collinear orders", "method": {"name": "r²SCAN", "program": "dft", "known_error": "On compounds of Ce, Yb and the actinides in our tests, it told rightly whether a magnet has a net moment or is an antiferromagnet in 29 of 41, and gave moments to 30 of 43 that have no magnetic order."}, "notes": ["The moments are spins alone, and a site's is that within a sphere whose radius is about 0.4 of its atom's shortest bond.", "The values with spin–orbit coupling rest on a further run, with no atom moved and the spins started along c. All the others leave it out. A small change in an actinide's spin doesn't show that the coupling matters little.", "A partly filled 5f shell has several states in r²SCAN, and a calculation can end in one that is up to 0.1 eV per atom above the lowest, with another gap and another ranking of the magnetic orders.", "The moments on plutonium are the spins alone, without the orbital moment, which opposes the spin and is usually as large or larger. The real moments on plutonium, and their order, may be quite different, or they may vanish. With five 5f electrons plutonium's real moment is about 1 μB at most, and with six it is zero, so a larger spin here doesn't mean a larger real moment.", "r²SCAN puts the filled 5f levels of plutonium too high and the empty ones too low, so the real gap may be much wider than r²SCAN's, as it was by 1.5 to 2 eV in our tests of three dioxides.", "With spin–orbit coupling a gap in r²SCAN is usually too narrow, so it needn't be nearer the real one than the gap without."], "caution": "Some of these results are doubtful; see the notes after them.", "values": {"magnetic_order": "ferromagnetic", "kind_of_order_is_decided_in_this_method": false, "net_moment_μB_per_formula_unit": 5.0, "magnetisation_T": 0.19, "site_moments_μB": {"Pu": 4.45}, "with_spin_orbit": {"sizes_of_spin_moments_μB": {"Pu": 4.28}, "net_spin_moment_μB_per_formula_unit": 4.85}, "without_it_on_the_same_k_points": {"sizes_of_spin_moments_μB": {"Pu": 4.45}, "net_spin_moment_μB_per_formula_unit": 5.0}, "list_of_orders_from_another_structure_or_filling": [{"order": "parallel spins", "energy_meV_per_magnetic_atom": 0}, {"order": "spins opposed in none of the Pu–Pu pairs at 7.58 Å and all at 7.63 Å", "energy_meV_per_magnetic_atom": 0.1}, {"order": "spins opposed in 2/3 of the Pu–Pu pairs at 7.58 Å and 2/3 at 7.63 Å", "energy_meV_per_magnetic_atom": 0.6}, {"order": "spins opposed in 2/3 of the Pu–Pu pairs at 7.58 Å and 1/3 at 7.63 Å", "energy_meV_per_magnetic_atom": 0.8}]}, "structure": {"cell": {"a": 7.583, "c": 18.749}, "sites": [["K", "3a", 0, 0, 0], ["K", "9e", 0.5, 0, 0], ["Ac", "9d", 0.5, 0, 0.5], ["Pu", "3b", 0, 0, 0.5], ["O", "6c", 0, 0, 0.2331], ["O", "18h", 0.1603, 0.8397, 0.5648]], "relaxed_in": "r²SCAN", "starting_structure": "a calculated one from the Alexandria database"}, "ground_state": {"method": "r²SCAN", "program": "dft", "energy_above_hull_meV_per_atom": 30}, "notes_on_the_results": {"notes": ["By their coarse meshes of k-points, the list's energies can be several meV off.", "The runs in the list of orders had another structure, spin state or filling of the orbitals than the ground state, so their energies don't measure the coupling of its spins.", "The magnetic order is undecided, since the lowest states are too close to rank with confidence. One of them has opposed spins and no net moment, and the values are for another. The spins lie 7.6 Å or more apart and hardly couple, so they would be paramagnetic at all but the lowest temperatures.", "This is the lowest state found from ten collinear starts. The list's distances and energies, per Pu, are from rougher runs with fewer k-points, on one structure close to the final one. With the two compared states relaxed and with the full k-points, the best other state lies 0.1 meV per Pu higher. In the rougher runs, an opposed order at +0.6 meV per Pu has a gap in r²SCAN that is 0.08 eV wider than parallel spins'.", "Parallel spins gain 268 meV per Pu on leaving the crystal's symmetry, under which the electrons share a degenerate level's orbitals equally. That comes from filling some of those orbitals rather than others, together with the distortion, and mostly from the filling if the atoms hardly move.", "Spin–orbit coupling, which the search of orders leaves out, splits an f shell's levels by itself, so the real crystal may gain nothing by distorting.", "A distortion to a lower symmetry shifts atoms by up to 0.01 Å, which is averaged out in the structure that is given. Before that averaging, Pu has 6 O (4 at 2.42 and 2 at 2.45 Å)."]}}